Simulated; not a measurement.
{"formula": "TmTe2", "space_group": "P4/nmm", "property": "band gap", "method": {"name": "HSE06, without phonons or spin–orbit coupling", "program": "our DFT code", "known_error": "In our tests HSE06 closed several narrow gaps, of up to 0.3 eV, and an optical one of 0.75 eV. A zero can also be false where the real crystal has a lower symmetry."}, "notes": ["The calculation keeps the crystal's symmetry, so it could miss a gap that needs orbitals or charges to order, or atoms to pair.", "The remaining notes are on the crystal's structure and ground state.", "Tm is calculated as trivalent, with its 4f electrons held in the core, so their moment and levels are left out. Its PAW file is pslibrary's, regenerated with an added f projector that was set by agreement with VASP.", "The ground state's values with spin–orbit coupling are our DFT code's without it, plus the changes that VASP finds in r²SCAN, since our DFT code can't add it with our PAW files that hold 4f electrons in the core."], "structure": {"origin_choice": 2, "cell": {"a": 4.392, "c": 8.703}, "sites": [["Tm", "2c", 0.25, 0.25, 0.2707], ["Te", "2a", 0.75, 0.25, 0], ["Te", "2c", 0.25, 0.25, 0.6281]], "relaxed_in": "r²SCAN+rVV10", "starting_structure": "a calculated one from the Materials Project"}, "values": {"band_gap_eV": 0.0}, "ground_state": {"method": "r²SCAN+rVV10", "program": "our DFT code", "energy_above_hull_meV_per_atom": 74, "band_gap_eV": 0.0, "band_gap_with_spin_orbit_eV": 0.0, "magnetic_order_without_4f_moments": "none"}, "run_times": {"this_property": ["Our DFT code, HSE06 single point with band energies (6 atoms, 108 k-points, bands at 5 k-points): 81 s on 16 vCPUs (AMD EPYC)."]}}